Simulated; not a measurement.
{"series": "Core levels of the products of the adsorption of AlEt3 on the close-packed faces of bare metals", "what_changes": "the metal", "about": "These values are gathered from the members' own records, and the series may have further members that aren't given here. A pair of members is compared in the methods that have both. The methods disagree on it if two put it in opposite orders, each by more than any stated margin, and it's otherwise too close to tell if one is within that margin. Signs are counted likewise. A percentage is null where the mean size is within the margin. Agreement between methods doesn't show that they're right.", "quantities": [{"quantity": "Al 2p3/2 binding energy from the Fermi level, in eV", "methods_and_checks": ["Plane-wave PAW DFT in VASP 6.6.1, as the difference of total energies with and without a core hole, corrected on a surface for the hole's periodic images. Each functional takes the same structure, which r²SCAN+rVV10 in our DFT code relaxed, mostly from a learned potential's proposal. Each element's binding energies are tied to one measured line, so the functionals' agreement on their size shows little, and it's their changes between members that test them. The runs have a frozen core, and on our test molecules r²SCAN's 2p shifts of Al, Si, P and S were on average 6 to 7% larger than all-electron PySCF's, by up to 0.6 eV, and some metals' were off by as large a share or more. A small shift whose initial- and final-state parts nearly cancel can be off by a larger one. A member with unlike atoms of an element gives the sort that its note names. Unless the quantity names an element, that atom can be of another element from one member to the next, as the one that binds comes first. Outside metals each face has its own zero, its vacuum level, so a change of binding energy between faces includes that of their potentials, and spectra wouldn't show it as it stands. Members can differ in their site and coverage, and their own records have the known errors."], "members": [{"member": "bare Co(0001)", "note": "2p3/2 of Al in C4H10Al, bonded to 2 C, and to 3 Co of the surface; its sort is unchecked against measurements", "r²SCAN": 72.18, "RPBE": 72.21, "PBEsol": 72.19}, {"member": "bare Mo(110)", "note": "2p3/2 of Al in C4H10Al, bonded to 2 C, and to 4 Mo of the surface; its sort is unchecked against measurements", "r²SCAN": 72.12, "RPBE": 72.2, "PBEsol": 72.19}, {"member": "bare Pd(111)", "note": "2p3/2 of Al in C2H5Al, bonded to C, and to 3 Pd of the surface; its sort is unchecked against measurements", "r²SCAN": 72.22, "RPBE": 72.31, "PBEsol": 72.3}, {"member": "bare W(110)", "note": "2p3/2 of Al in C2H5Al, bonded to C, and to 4 W of the surface; its sort is unchecked against measurements", "r²SCAN": 71.79, "RPBE": 71.9, "PBEsol": 71.95}, {"member": "bare Pt(111)", "note": "2p3/2 of Al in C2H5Al, bonded to C, and to 3 Pt of the surface; its sort is unchecked against measurements", "r²SCAN": 72.28, "RPBE": 72.36, "PBEsol": 72.34}], "agreement": {"margin": 0.1, "all methods": {"on_each_member's_sign": {"agree": 5, "disagree": 0}, "on_each_pair's_order": {"agree": 5, "disagree": 0, "too_close_to_tell": 5}}, "RPBE against r²SCAN": {"on_each_member's_sign": {"agree": 5, "disagree": 0}, "on_each_pair's_order": {"agree": 5, "disagree": 0, "too_close_to_tell": 5}, "mean_difference": 0.078, "mean_absolute_difference_as_percent_of_the_mean_size": 0.1, "mean_absolute_difference_in_changes_between_members_as_percent_of_their_mean_size": 15.7}, "PBEsol against r²SCAN": {"on_each_member's_sign": {"agree": 5, "disagree": 0}, "on_each_pair's_order": {"agree": 5, "disagree": 0, "too_close_to_tell": 5}, "mean_difference": 0.076, "mean_absolute_difference_as_percent_of_the_mean_size": 0.1, "mean_absolute_difference_in_changes_between_members_as_percent_of_their_mean_size": 29.6}}}, {"quantity": "shift from free AlEt3's Al bonded to 3 C, in eV", "methods_and_checks": ["Plane-wave PAW DFT in VASP 6.6.1, as the difference of total energies with and without a core hole, corrected on a surface for the hole's periodic images. Each functional takes the same structure, which r²SCAN+rVV10 in our DFT code relaxed, mostly from a learned potential's proposal. Each element's binding energies are tied to one measured line, so the functionals' agreement on their size shows little, and it's their changes between members that test them. The runs have a frozen core, and on our test molecules r²SCAN's 2p shifts of Al, Si, P and S were on average 6 to 7% larger than all-electron PySCF's, by up to 0.6 eV, and some metals' were off by as large a share or more. A small shift whose initial- and final-state parts nearly cancel can be off by a larger one. A member with unlike atoms of an element gives the sort that its note names. Unless the quantity names an element, that atom can be of another element from one member to the next, as the one that binds comes first. Outside metals each face has its own zero, its vacuum level, so a change of binding energy between faces includes that of their potentials, and spectra wouldn't show it as it stands. Members can differ in their site and coverage, and their own records have the known errors."], "members": [{"member": "bare Co(0001)", "note": "2p3/2 of Al in C4H10Al, bonded to 2 C, and to 3 Co of the surface; counted from free AlEt3's Al bonded to 3 C; its sort is unchecked against measurements", "r²SCAN": -1.71, "RPBE": -1.86, "PBEsol": -1.58}, {"member": "bare Mo(110)", "note": "2p3/2 of Al in C4H10Al, bonded to 2 C, and to 4 Mo of the surface; counted from free AlEt3's Al bonded to 3 C; its sort is unchecked against measurements", "r²SCAN": -2.16, "RPBE": -2.2, "PBEsol": -1.94}, {"member": "bare Pd(111)", "note": "2p3/2 of Al in C2H5Al, bonded to C, and to 3 Pd of the surface; counted from free AlEt3's Al bonded to 3 C; its sort is unchecked against measurements", "r²SCAN": -1.41, "RPBE": -1.46, "PBEsol": -1.18}, {"member": "bare W(110)", "note": "2p3/2 of Al in C2H5Al, bonded to C, and to 4 W of the surface; counted from free AlEt3's Al bonded to 3 C; its sort is unchecked against measurements", "r²SCAN": -2.2, "RPBE": -2.27, "PBEsol": -2.01}, {"member": "bare Pt(111)", "note": "2p3/2 of Al in C2H5Al, bonded to C, and to 3 Pt of the surface; counted from free AlEt3's Al bonded to 3 C; its sort is unchecked against measurements", "r²SCAN": -0.84, "RPBE": -0.96, "PBEsol": -0.7}], "agreement": {"margin": 0.1, "all methods": {"on_each_member's_sign": {"agree": 5, "disagree": 0}, "on_each_pair's_order": {"agree": 9, "disagree": 0, "too_close_to_tell": 1}}, "RPBE against r²SCAN": {"on_each_member's_sign": {"agree": 5, "disagree": 0}, "on_each_pair's_order": {"agree": 9, "disagree": 0, "too_close_to_tell": 1}, "mean_difference": -0.086, "mean_absolute_difference_as_percent_of_the_mean_size": 5.2, "mean_absolute_difference_in_changes_between_members_as_percent_of_their_mean_size": 8.4}, "PBEsol against r²SCAN": {"on_each_member's_sign": {"agree": 5, "disagree": 0}, "on_each_pair's_order": {"agree": 9, "disagree": 0, "too_close_to_tell": 1}, "mean_difference": 0.182, "mean_absolute_difference_as_percent_of_the_mean_size": 10.9, "mean_absolute_difference_in_changes_between_members_as_percent_of_their_mean_size": 8.1}}}, {"quantity": "C 1s binding energy from the Fermi level, in eV", "methods_and_checks": ["Plane-wave PAW DFT in VASP 6.6.1, as the difference of total energies with and without a core hole, corrected on a surface for the hole's periodic images. Each functional takes the same structure, which r²SCAN+rVV10 in our DFT code relaxed, mostly from a learned potential's proposal. Each element's binding energies are tied to one measured line, so the functionals' agreement on their size shows little, and it's their changes between members that test them. The runs have a frozen core, and on our test molecules r²SCAN's 2p shifts of Al, Si, P and S were on average 6 to 7% larger than all-electron PySCF's, by up to 0.6 eV, and some metals' were off by as large a share or more. A small shift whose initial- and final-state parts nearly cancel can be off by a larger one. A member with unlike atoms of an element gives the sort that its note names. Unless the quantity names an element, that atom can be of another element from one member to the next, as the one that binds comes first. Outside metals each face has its own zero, its vacuum level, so a change of binding energy between faces includes that of their potentials, and spectra wouldn't show it as it stands. Members can differ in their site and coverage, and their own records have the known errors."], "members": [{"member": "bare Co(0001)", "note": "1s of C in C2H5, bonded to 2 H and C, and to 3 Co of the surface; its sort is unchecked against measurements", "r²SCAN": 284.09, "RPBE": 284.22, "PBEsol": 284.3}, {"member": "bare Mo(110)", "note": "1s of C in C2H5, bonded to 2 H and C, and to 3 Mo of the surface; its sort is unchecked against measurements", "r²SCAN": 284.72, "RPBE": 284.77, "PBEsol": 284.86}, {"member": "bare Pd(111)", "note": "1s of C in C2H5, bonded to 2 H and C, and to Pd of the surface; its sort is unchecked against measurements", "r²SCAN": 283.18, "RPBE": 283.24, "PBEsol": 283.29}, {"member": "bare W(110)", "note": "1s of C in C2H5, bonded to 2 H and C, and to 3 W of the surface; its sort is unchecked against measurements", "r²SCAN": 284.98, "RPBE": 285.0, "PBEsol": 285.09}, {"member": "bare Pt(111)", "note": "1s of C in C2H5, bonded to 2 H and C, and to Pt of the surface; its sort is unchecked against measurements", "r²SCAN": 283.25, "RPBE": 283.31, "PBEsol": 283.35}], "agreement": {"margin": 0.1, "all methods": {"on_each_member's_sign": {"agree": 5, "disagree": 0}, "on_each_pair's_order": {"agree": 9, "disagree": 0, "too_close_to_tell": 1}}, "RPBE against r²SCAN": {"on_each_member's_sign": {"agree": 5, "disagree": 0}, "on_each_pair's_order": {"agree": 9, "disagree": 0, "too_close_to_tell": 1}, "mean_difference": 0.064, "mean_absolute_difference_as_percent_of_the_mean_size": 0.0, "mean_absolute_difference_in_changes_between_members_as_percent_of_their_mean_size": 4.5}, "PBEsol against r²SCAN": {"on_each_member's_sign": {"agree": 5, "disagree": 0}, "on_each_pair's_order": {"agree": 9, "disagree": 0, "too_close_to_tell": 1}, "mean_difference": 0.134, "mean_absolute_difference_as_percent_of_the_mean_size": 0.0, "mean_absolute_difference_in_changes_between_members_as_percent_of_their_mean_size": 4.9}}}, {"quantity": "shift from free AlEt3's C bonded to 2 H, C and Al, in eV", "methods_and_checks": ["Plane-wave PAW DFT in VASP 6.6.1, as the difference of total energies with and without a core hole, corrected on a surface for the hole's periodic images. Each functional takes the same structure, which r²SCAN+rVV10 in our DFT code relaxed, mostly from a learned potential's proposal. Each element's binding energies are tied to one measured line, so the functionals' agreement on their size shows little, and it's their changes between members that test them. The runs have a frozen core, and on our test molecules r²SCAN's 2p shifts of Al, Si, P and S were on average 6 to 7% larger than all-electron PySCF's, by up to 0.6 eV, and some metals' were off by as large a share or more. A small shift whose initial- and final-state parts nearly cancel can be off by a larger one. A member with unlike atoms of an element gives the sort that its note names. Unless the quantity names an element, that atom can be of another element from one member to the next, as the one that binds comes first. Outside metals each face has its own zero, its vacuum level, so a change of binding energy between faces includes that of their potentials, and spectra wouldn't show it as it stands. Members can differ in their site and coverage, and their own records have the known errors."], "members": [{"member": "bare Co(0001)", "note": "1s of C in C2H5, bonded to 2 H and C, and to 3 Co of the surface; counted from free AlEt3's C bonded to 2 H, C and Al; its sort is unchecked against measurements", "r²SCAN": -0.26, "RPBE": -0.33, "PBEsol": -0.08}, {"member": "bare Mo(110)", "note": "1s of C in C2H5, bonded to 2 H and C, and to 3 Mo of the surface; counted from free AlEt3's C bonded to 2 H, C and Al; its sort is unchecked against measurements", "r²SCAN": 0.0, "RPBE": -0.12, "PBEsol": 0.12}, {"member": "bare Pd(111)", "note": "1s of C in C2H5, bonded to 2 H and C, and to Pd of the surface; counted from free AlEt3's C bonded to 2 H, C and Al; its sort is unchecked against measurements", "r²SCAN": -0.9, "RPBE": -1.02, "PBEsol": -0.8}, {"member": "bare W(110)", "note": "1s of C in C2H5, bonded to 2 H and C, and to 3 W of the surface; counted from free AlEt3's C bonded to 2 H, C and Al; its sort is unchecked against measurements", "r²SCAN": 0.53, "RPBE": 0.35, "PBEsol": 0.52}, {"member": "bare Pt(111)", "note": "1s of C in C2H5, bonded to 2 H and C, and to Pt of the surface; counted from free AlEt3's C bonded to 2 H, C and Al; its sort is unchecked against measurements", "r²SCAN": -0.33, "RPBE": -0.49, "PBEsol": -0.29}], "agreement": {"margin": 0.1, "all methods": {"on_each_member's_sign": {"agree": 3, "disagree": 1, "too_close_to_tell": 1}, "on_each_pair's_order": {"agree": 9, "disagree": 0, "too_close_to_tell": 1}}, "RPBE against r²SCAN": {"on_each_member's_sign": {"agree": 4, "disagree": 0, "too_close_to_tell": 1}, "on_each_pair's_order": {"agree": 9, "disagree": 0, "too_close_to_tell": 1}, "mean_difference": -0.13, "mean_absolute_difference_as_percent_of_the_mean_size": 32.2, "mean_absolute_difference_in_changes_between_members_as_percent_of_their_mean_size": 8.2}, "PBEsol against r²SCAN": {"on_each_member's_sign": {"agree": 3, "disagree": 0, "too_close_to_tell": 2}, "on_each_pair's_order": {"agree": 9, "disagree": 0, "too_close_to_tell": 1}, "mean_difference": 0.086, "mean_absolute_difference_as_percent_of_the_mean_size": 22.3, "mean_absolute_difference_in_changes_between_members_as_percent_of_their_mean_size": 14.4}}}, {"quantity": "shift from free AlEt3's C bonded to 3 H and C, in eV", "methods_and_checks": ["Plane-wave PAW DFT in VASP 6.6.1, as the difference of total energies with and without a core hole, corrected on a surface for the hole's periodic images. Each functional takes the same structure, which r²SCAN+rVV10 in our DFT code relaxed, mostly from a learned potential's proposal. Each element's binding energies are tied to one measured line, so the functionals' agreement on their size shows little, and it's their changes between members that test them. The runs have a frozen core, and on our test molecules r²SCAN's 2p shifts of Al, Si, P and S were on average 6 to 7% larger than all-electron PySCF's, by up to 0.6 eV, and some metals' were off by as large a share or more. A small shift whose initial- and final-state parts nearly cancel can be off by a larger one. A member with unlike atoms of an element gives the sort that its note names. Unless the quantity names an element, that atom can be of another element from one member to the next, as the one that binds comes first. Outside metals each face has its own zero, its vacuum level, so a change of binding energy between faces includes that of their potentials, and spectra wouldn't show it as it stands. Members can differ in their site and coverage, and their own records have the known errors."], "members": [{"member": "bare Co(0001)", "note": "1s of C in C2H5, bonded to 3 H and C, and to Co of the surface; counted from free AlEt3's C bonded to 3 H and C; its sort is unchecked against measurements", "r²SCAN": -0.59, "RPBE": -0.77, "PBEsol": -0.56}, {"member": "bare Mo(110)", "note": "1s of C in C2H5, bonded to 3 H and C, and to Mo of the surface; counted from free AlEt3's C bonded to 3 H and C; its sort is unchecked against measurements", "r²SCAN": -0.45, "RPBE": -0.61, "PBEsol": -0.39}, {"member": "bare Pd(111)", "note": "1s of C in C2H5, bonded to 3 H and C; counted from free AlEt3's C bonded to 3 H and C; its sort is unchecked against measurements", "r²SCAN": -1.12, "RPBE": -1.26, "PBEsol": -1.1}, {"member": "bare W(110)", "note": "1s of C in C2H5, bonded to 3 H and C, and to W of the surface; counted from free AlEt3's C bonded to 3 H and C; its sort is unchecked against measurements", "r²SCAN": -0.09, "RPBE": -0.3, "PBEsol": -0.14}, {"member": "bare Pt(111)", "note": "1s of C in C2H5, bonded to 3 H and C; counted from free AlEt3's C bonded to 3 H and C; its sort is unchecked against measurements", "r²SCAN": -0.93, "RPBE": -1.07, "PBEsol": -0.91}], "agreement": {"margin": 0.1, "all methods": {"on_each_member's_sign": {"agree": 4, "disagree": 0, "too_close_to_tell": 1}, "on_each_pair's_order": {"agree": 10, "disagree": 0}}, "RPBE against r²SCAN": {"on_each_member's_sign": {"agree": 4, "disagree": 0, "too_close_to_tell": 1}, "on_each_pair's_order": {"agree": 10, "disagree": 0}, "mean_difference": -0.166, "mean_absolute_difference_as_percent_of_the_mean_size": 26.1, "mean_absolute_difference_in_changes_between_members_as_percent_of_their_mean_size": 7.1}, "PBEsol against r²SCAN": {"on_each_member's_sign": {"agree": 4, "disagree": 0, "too_close_to_tell": 1}, "on_each_pair's_order": {"agree": 10, "disagree": 0}, "mean_difference": 0.016, "mean_absolute_difference_as_percent_of_the_mean_size": 5.7, "mean_absolute_difference_in_changes_between_members_as_percent_of_their_mean_size": 9.1}}}, {"quantity": "shift from the substrate's own line, of a surface atom that the species has changed, in eV", "methods_and_checks": ["Plane-wave PAW DFT in VASP 6.6.1, as the difference of total energies with and without a core hole, corrected on a surface for the hole's periodic images. Each functional takes the same structure, which r²SCAN+rVV10 in our DFT code relaxed, mostly from a learned potential's proposal. Each element's binding energies are tied to one measured line, so the functionals' agreement on their size shows little, and it's their changes between members that test them. The runs have a frozen core, and on our test molecules r²SCAN's 2p shifts of Al, Si, P and S were on average 6 to 7% larger than all-electron PySCF's, by up to 0.6 eV, and some metals' were off by as large a share or more. A small shift whose initial- and final-state parts nearly cancel can be off by a larger one. A member with unlike atoms of an element gives the sort that its note names. Unless the quantity names an element, that atom can be of another element from one member to the next, as the one that binds comes first. Outside metals each face has its own zero, its vacuum level, so a change of binding energy between faces includes that of their potentials, and spectra wouldn't show it as it stands. Members can differ in their site and coverage, and their own records have the known errors."], "members": [{"member": "bare Co(0001)", "note": "2p3/2 of surface Co bonded to 9 Co, and to 2 C of the species; its own record has a doubt; its sort is unchecked against measurements", "r²SCAN": -0.05, "RPBE": -0.12, "PBEsol": -0.14}, {"member": "bare Mo(110)", "note": "3d5/2 of surface Mo bonded to H and 10 Mo, and to 2 C of the species; its sort is unchecked against measurements", "r²SCAN": -0.03, "RPBE": -0.05, "PBEsol": -0.04}, {"member": "bare Pd(111)", "note": "3d5/2 of surface Pd bonded to 9 Pd, and to C of the species; its sort is unchecked against measurements", "r²SCAN": 0.85, "RPBE": 0.74, "PBEsol": 0.69}, {"member": "bare W(110)", "note": "4f7/2 of surface W bonded to H and 10 W, and to C of the species; its sort is unchecked against measurements", "r²SCAN": -0.13, "RPBE": -0.14, "PBEsol": -0.13}, {"member": "bare Pt(111)", "note": "4f7/2 of surface Pt bonded to 9 Pt, and to C of the species; its sort is unchecked against measurements", "r²SCAN": 0.47, "RPBE": 0.38, "PBEsol": 0.35}], "agreement": {"margin": 0.1, "all methods": {"on_each_member's_sign": {"agree": 3, "disagree": 0, "too_close_to_tell": 2}, "on_each_pair's_order": {"agree": 7, "disagree": 0, "too_close_to_tell": 3}}, "RPBE against r²SCAN": {"on_each_member's_sign": {"agree": 3, "disagree": 0, "too_close_to_tell": 2}, "on_each_pair's_order": {"agree": 7, "disagree": 0, "too_close_to_tell": 3}, "mean_difference": -0.06, "mean_absolute_difference_as_percent_of_the_mean_size": 19.6, "mean_absolute_difference_in_changes_between_members_as_percent_of_their_mean_size": 10.9}, "PBEsol against r²SCAN": {"on_each_member's_sign": {"agree": 3, "disagree": 0, "too_close_to_tell": 2}, "on_each_pair's_order": {"agree": 7, "disagree": 0, "too_close_to_tell": 3}, "mean_difference": -0.076, "mean_absolute_difference_as_percent_of_the_mean_size": 24.8, "mean_absolute_difference_in_changes_between_members_as_percent_of_their_mean_size": 17.3}}}]}